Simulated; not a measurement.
{"formula": "Ba2(HF)3(AsF6)(BF4)2F", "space_group": "P6_3/mmc", "property": "effective masses", "method": {"name": "r²SCAN without spin–orbit coupling or phonons, as the bare bands' conductivity masses, averaged over each edge's carriers at 300 K", "program": "The DFT code and BoltzTraP2 26.3.1"}, "notes": ["A carrier's mass is the harmonic mean over directions.", "The distance to the next band is the least at one k-point, among the states within 0.1 eV of the edge.", "A density-of-states mass gives the effective density of states at 300 K, and can lie under the conductivity mass where a band isn't parabolic.", "Values are capped at 50 mₑ. A heavier mass is only rough, and the interpolation's noise can make it far too light.", "The remaining notes are on the crystal's structure and ground state.", "The gap of a halide in r²SCAN is typically 25 to 35% too narrow, by our tests."], "caution": "Some of these results are doubtful; see the notes after them.", "values": {"electron_mass_mₑ": 13, "electron_masses_by_direction_mₑ": {"in the ab plane": 10, "along c": 34}, "electron_density_of_states_mass_mₑ": 5.5, "effective_density_of_conduction_states_at_300_K_per_cm3": 3.2e+20, "conduction_bottom_at": "Γ", "distance_to_the_next_conduction_band_eV": 0.0, "hole_mass_mₑ": 25, "hole_masses_by_direction_mₑ": {"in the ab plane": 19, "along c": "over 50"}, "hole_density_of_states_mass_mₑ": 12, "effective_density_of_valence_states_at_300_K_per_cm3": 1e+21, "valence_top_at": "Γ", "distance_to_the_next_valence_band_eV": 0.0}, "structure": {"cell": {"a": 6.92, "c": 17.444}, "sites": [["Ba", "4f", "1/3", "2/3", 0.1236], ["B", "4f", "1/3", "2/3", 0.6105], ["As", "2a", 0, 0, 0], ["H", "6h", 0.1124, 0.2248, 0.25], ["F", "2b", 0, 0, 0.25], ["F", "4f", "1/3", "2/3", 0.5296], ["F", "6h", 0.1959, 0.3918, 0.25], ["F", "12k", 0.1182, 0.2364, 0.0577], ["F", "12k", 0.4435, 0.887, 0.6367]], "relaxed_in": "r²SCAN", "starting_structure": "a calculated one from the Materials Project"}, "ground_state": {"method": "r²SCAN", "program": "dft", "energy_above_hull_meV_per_atom": 0, "magnetic_order": "none"}, "notes_on_the_results": {"notes": ["Holes, whose edge lies at Γ: 19.3 mₑ in the ab plane and 62 along c, with a harmonic mean of 25.0. Their density-of-states mass, with all bands and valleys, is 11.6 mₑ. At the edge's own wavevector, the next band lies 0.04 eV lower. Among the states within 0.1 eV of the edge, that vertical distance falls to zero.", "A check of the slopes at some points suggests that the interpolation makes the electrons about 12% too heavy.", "A check of the slopes at some points suggests that the interpolation makes the holes about 10% too heavy."], "on_the_method": {"known_error": "We have no test on bands as narrow as its electrons' and holes', whose masses depend strongly on the functional, and whose real carriers often hop as small polarons."}}, "run_times": {"this_property": ["r²SCAN single point with band energies, 4 runs (52 atoms, 32 k-points): from 20 s (bands at 14 k-points) to 2.0 min (bands at 320 k-points) on 16 vCPUs (AMD EPYC), summing to 4.3 min.", "BoltzTraP2, band interpolation and Boltzmann transport (52 atoms, 14 bands, 17 irreducible k-points): 3 s on 4 vCPUs (AMD EPYC).", "Together these used 69 vCPU-minutes."]}}